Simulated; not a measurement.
{"formula": "Rh2Ga", "space_group": "P6_3/mmc", "property": "Bader charges", "method": {"name": "r²SCAN, with Bader's analysis of the density", "program": "our DFT code", "known_error": "In our tests on over 100 crystals, our DFT code's and VASP's mean charges of an element differed by 0.01 e in the median, and by about 0.3 e at most, in perchlorates, where our DFT code's match a calculation with all the electrons."}, "notes": ["Sites are numbered by element in the order of the structure's list, and are given only where an element's atoms differ by 0.05 e or more.", "A Bader charge is not an oxidation state: in a salt it's usually smaller, and in an alloy it also counts how the atoms share the space.", "Our own script averages the atoms' charges, and gives any maximum of the density on a bond between two like atoms of a non-metal or metalloid to those atoms.", "Electrons between the atoms, as in an electride, count as an atom's unless the density has a maximum there."], "caution": "The crystal's structure or ground state is in some doubt; see the notes after the results.", "values": {"mean_charges_e": {"Rh": -0.33, "Ga": 0.65}, "charges_of_unlike_sites_e": {"Rh1": -0.2, "Rh2": -0.45}, "mean_basin_volumes_Å3": {"Rh": 15.3, "Ga": 10.9}}, "structure": {"cell": {"a": 4.294, "c": 5.202}, "sites": [["Rh", "2a", 0, 0, 0], ["Rh", "2c", "1/3", "2/3", 0.25], ["Ga", "2d", "1/3", "2/3", 0.75]], "relaxed_in": "r²SCAN", "starting_structure": "a calculated one from the Alexandria database"}, "ground_state": {"method": "r²SCAN", "program": "our DFT code", "energy_above_hull_meV_per_atom": 67, "magnetic_order": "none"}, "notes_on_the_results": {"notes": ["The remaining notes are on the crystal's structure and ground state.", "The crystal lies 67 meV per atom above another structure of this formula, one from Alexandria in space group Pnma."]}, "run_times": {"this_property": ["Our DFT code, r²SCAN single point with Bader charges (6 atoms, 1,440 k-points): 21 s on 4 vCPUs (Intel Xeon)."]}}